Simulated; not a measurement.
{"formula": "MnPd2As", "space_group": "Fm-3m", "property": "relaxed structure and formation energy", "method": {"name": "r²SCAN", "program": "dft", "known_error": "On magnetic metals in our tests, it missed measured formation enthalpies by 0.08 eV per atom and volumes by 2% on average. Its competing phases and elements may have used one too. Put on one zero, their energies agreed within 0.13 meV per atom in nine of ten, but about one magnetic run in fifty ended in another state."}, "notes": ["A learned potential took the relaxation's first steps, and DFT finished it. No distortion of lower symmetry was looked for, except any that an order of spins or orbitals brings, so the crystal may be unstable against one.", "The hull is built from a list of measured and predicted phases of these elements, in the same method. Most of those were relaxed by a learned potential and then loosely by DFT, which in a few left the potential's cell as it was.", "In our tests the cohesive energies of 22 transition metals missed by 0.4 eV per atom on average, and a compound carries its elements' errors in proportion.", "The states at the Fermi level are averaged over about 0.1 eV.", "Our list of phases has no other structure of this formula, so none was compared.", "r²SCAN can give a metal moments that are too large, or that the real one lacks, and can choose the wrong order."], "caution": "Some of these results are doubtful; see the notes after them.", "values": {"formation_energy_eV_per_atom": -0.352, "energy_above_hull_meV_per_atom": 105, "cohesive_energy_eV_per_atom": 3.93, "band_gap_eV": 0.0, "states_at_fermi_level_per_eV_per_atom": 0.39, "unenhanced_sommerfeld_coefficient_mJ_per_K2_per_mol_of_atoms": 0.92, "density_g_per_cm3": 9.3, "volume_Å3_per_atom": 15.29, "magnetic_order": "ferromagnetic", "kind_of_order_is_decided_in_this_method": true, "net_moment_μB_per_formula_unit": 4.38, "dimensions_of_bonding": 3, "is_polar": false, "nearest_neighbours_Å": {"Mn–Pd": 2.71, "Pd–As": 2.71}, "neighbours": {"Mn": "8 Pd at 2.71 Å and 6 As at 3.13 Å", "Pd": "4 As at 2.71 Å, 4 Mn at 2.71 Å and 6 Pd at 3.13 Å [PdAs₄ tetrahedron]", "As": "8 Pd at 2.71 Å and 6 Mn at 3.13 Å"}, "lowest_mixture_of_other_formulas": [{"formula": "MnPd", "space_group": "P4/mmm", "share_of_atoms": 0.429, "formation_energy_eV_per_atom": -0.544, "structure_is_from": "the Materials Project"}, {"formula": "PdAs2", "space_group": "Pa-3", "share_of_atoms": 0.321, "formation_energy_eV_per_atom": -0.345, "structure_is_from": "the Materials Project"}, {"formula": "MnPd5As", "space_group": "P4/mmm", "share_of_atoms": 0.25, "formation_energy_eV_per_atom": -0.448, "structure_is_from": "OQMD"}], "energy_above_that_mixture_meV_per_atom": 105}, "structure": {"cell": {"a": 6.254}, "sites": [["Mn", "4a", 0, 0, 0], ["Pd", "8c", 0.25, 0.25, 0.25], ["As", "4b", 0.5, 0.5, 0.5]], "relaxed_in": "r²SCAN", "before_relaxation": {"source": "a calculated one from the Materials Project", "space_group": "Fm-3m", "cell": {"a": 6.299}, "sites": [["Mn", "4a", 0, 0, 0], ["Pd", "8c", 0.25, 0.25, 0.25], ["As", "4b", 0.5, 0.5, 0.5]]}}, "notes_on_the_results": {"notes": ["In a separate calculation of its elastic constants at 0 K, a strain lowered the structure's energy, so it came out mechanically unstable. These values are for it undistorted.", "The formation energy is relative to antiferromagnetic δ-Mn (lower in r²SCAN than its usual form), fcc Pd (ferromagnetic in r²SCAN, unlike the real metal; the moments lower it by about 10 meV per atom) and black As (not its usual form).", "The relaxed crystal is itself among the listed phases, one from the Materials Project, and the Materials Project or the COD lists a sample in its space group."]}, "run_times": {"relaxation_and_ground_state": ["r²SCAN single point, 9 runs (spin-polarised): from 4 s (4 atoms, 5×5×5 k-mesh) to 47 s (16 atoms, 432 k-points) on 4 vCPUs, summing to 3.1 min.", "r²SCAN relaxation, 4 runs (spin-polarised): from 6 s (4 atoms, 9×9×9 k-mesh, 3 steps) to 72 s (16 atoms, 432 k-points, 4 steps) on 4 vCPUs (Intel Xeon 6975P-C), summing to 2.1 min.", "r²SCAN single point with band energies (4 atoms, 15×15×15 k-mesh, bands at 132 k-points, spin-polarised): 11 s on 4 vCPUs (AMD EPYC 9R45).", "Together these used 22 vCPU-minutes."]}}